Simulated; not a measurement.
{"formula": "CoSi64", "space_group": "P-43m", "property": "magnetic moments under pressure", "method": {"name": "r²SCAN, from cells of slightly less and more volume with the shape and atoms relaxed, at 0 K", "program": "dft", "known_error": "In our tests of r²SCAN on three strongly magnetic metals, the net moment's fall with pressure was within 12% of the measured one in two of them, but three times too small in YFe₂, and in 29 crystals whose d ln m/d ln V was 1 or more, another meta-GGA found no magnetic order in half, and typically differed by a factor of two in the rest."}, "notes": ["The remaining notes are on the crystal's structure and ground state.", "r²SCAN puts the magnetic metals Cr, Fe and Co too low in energy beside many of their compounds, so one that has been made can seem unstable, most of all where that element is among its competing phases.", "r²SCAN can give a metal moments that are too large, or that the real one lacks, and can choose the wrong order."], "caution": "The crystal's structure or ground state is in some doubt; see the notes after the results.", "structure": {"cell": {"a": 10.887}, "sites": [["Co", "1a", 0, 0, 0], ["Si", "4e", 0.1271, 0.1271, 0.1271], ["Si", "4e", 0.2514, 0.2514, 0.2514], ["Si", "4e", 0.6249, 0.6249, 0.6249], ["Si", "4e", 0.7498, 0.7498, 0.7498], ["Si", "6f", 0.2493, 0, 0], ["Si", "6g", 0.2501, 0.5, 0.5], ["Si", "12h", 0.2495, 0.5, 0], ["Si", "12i", 0.1251, 0.1251, 0.6258], ["Si", "12i", 0.3753, 0.3753, 0.1246]], "relaxed_in": "r²SCAN", "starting_structure": "a calculated one from the Open Quantum Materials Database"}, "values": {"log_moment_slope_with_log_volume": null, "hydrostatic_bulk_modulus_GPa": 97.4}, "ground_state": {"method": "r²SCAN", "program": "dft", "energy_above_hull_meV_per_atom": 43, "magnetic_order": "ferromagnetic", "kind_of_order_is_decided_in_this_method": false}, "notes_on_the_results": {"notes": ["With 2% less and more volume (steps of 0.02 in ln V), and the shape and atoms relaxed, in the same magnetic order, the pressure changes by +2.03 and −1.87 GPa, which is a bulk modulus of 97.4 GPa.", "The moments are too weak for a slope, at 0.028 μB per atom. From the squeezed cell to the stretched one, the integral of the spin density's size is 0.030, 0.028 and 0.031 μB per atom.", "The remaining notes are on the crystal's structure and ground state.", "The magnetic order is undecided, since the lowest states are too close to rank with confidence.", "A distortion to a lower symmetry shifts atoms by up to 0.01 Å, which is averaged out in the structure that is given."]}, "run_times": {"this_property": ["r²SCAN relaxation in a fixed cell, 7 runs (130 atoms, 54 k-points, spin-polarised): from 41 min to 78 min (both of those: 4 steps) on 16 vCPUs (AMD EPYC), summing to 6.8 h."]}}